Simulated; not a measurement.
{"formula": "PtO2N2", "space_group": "R-3m", "property": "point defect", "of": {"defect": "Pt vacancy"}, "method": {"name": "r²SCAN+rVV10 supercell at one k-point, searched from several starting structures in PBEsol, corrected for its size, and set against HSE06's band edges", "program": "VASP 6.6.1, with our DFT code for the band edges and the permittivity, and pydefect 0.10.1 for the correction"}, "notes": ["Charges from +2 to −4 were calculated, in a supercell of 65 atoms whose images lie 10.2 Å apart. There, at one mean-value k-point, away from Γ, VASP relaxed 22 defect structures with PBEsol, and then, with r²SCAN+rVV10, the best at each charge that the defect held. A relaxation stops, often at its first step in the second functional, once it is predicted to gain under 4 meV more in the first or 8 meV in the second, and that gain is counted. One that runs out of steps may have up to 50 meV left. The size correction (after Kumagai and Oba) uses a static permittivity of 2.6 to 7.6 by axis.", "The band edges are HSE06's, by our DFT code, 3.3 eV apart. Aligned by the mean electrostatic potential, HSE06's valence-band top lies 0.92 eV below r²SCAN+rVV10's, and its conduction-band bottom 0.49 eV above r²SCAN+rVV10's, whose gap is 1.94 eV with the supercell's settings. These values leave out spin–orbit coupling, which widens the ground state's gap by 0.02 eV. Unless it is said below, a deep level stays put while those edges move, so its depth changes by that edge's shift.", "This method has missed carriers that trap themselves on low-spin Co in its oxides, so it may miss one on Pt here, and a level near a band edge may in truth be deeper.", "Each charge's spin was chosen at a k-point that splits degenerate levels, and in PBEsol unless another came close there, so a higher one may be the true one.", "The remaining notes are on the crystal's structure and ground state.", "In our tests on compounds of Rh, Ir, Pd, Pt or Au with oxygen or a halogen, the gap in r²SCAN+rVV10 was typically 30 to 50% narrower than HSE06's, which may itself be too wide."], "caution": "Some of these results are doubtful; see the notes after them.", "structure": {"cell": {"a": 3.134, "c": 23.612}, "sites": [["Pt", "3a", 0, 0, 0], ["O", "6c", 0, 0, 0.2942], ["N", "6c", 0, 0, 0.4768]], "relaxed_in": "r²SCAN+rVV10", "starting_structure": "a calculated one from the Alexandria database"}, "values": {"stable_charges": null, "transition_levels": null, "formation_energy_with_fermi_level_at_valence_band_top_eV": null, "formation_energy_with_fermi_level_in_mid_gap_eV": null}, "ground_state": {"method": "r²SCAN+rVV10", "program": "our DFT code", "energy_above_hull_meV_per_atom": 73, "magnetic_order": "none"}, "notes_on_the_results": {"notes": ["The defect's levels aren't settled, since the perfect crystal itself may gain by the distortion that the defect sets off.", "What follows is what came out all the same, and none of it is settled. As the Fermi level rises through the gap, the defect's charge goes from 0 to −1, then −2. (0/−1) lies 1.45 eV above the valence-band top and 1.90 eV below the conduction-band bottom. (−1/−2) lies 2.87 eV above the valence-band top and 0.48 eV below the conduction-band bottom. But one of the defect's orbitals is on the border between those that move with their band edge and those that don't, which leaves its donor level (between 2.82 and 3.35 eV below the conduction-band bottom), its acceptor level (between 0.53 and 1.45 eV above the valence-band top) and its deepest level (between 0.53 and 1.45 eV from the nearer band edge) unsettled.", "At a charge of 0, with two unpaired electrons, its 6 nearest O (at first 2.03 Å away) move about 0.2 Å outwards. At a charge of −1, with three unpaired electrons, its 6 nearest O (at first 2.03 Å away) move about 0.25 Å outwards. At a charge of −2, with two unpaired electrons, its 6 nearest O (at first 2.03 Å away) move about 0.2 Å outwards.", "Formation energy, not settled: 3.99 eV with the Fermi level in mid-gap (4.21 eV at the valence-band top and 1.84 eV at the conduction-band bottom), with a chemical potential, counted from the element at 0 K, of −0.13 eV for Pt, in equilibrium with solid PtO₂ from the Materials Project and solid Pt₃O₄ from the Materials Project. By these energies the crystal can't form from N₂ and O₂ at 1000 K and 1 bar (−1.03 eV for N and −1.10 eV for O), so, of the growths that its competing phases allow, the one that needs the least of those gases is taken, whether or not it is the best. These energies put the crystal 54 meV per atom above its competing phases of other formulas, so it is taken as level with them, which narrows the chemical potentials' range or fixes them.", "At a charge of 0 the defect can capture an electron from the conduction-band bottom, which frees 1.90 eV. Its luminescence isn't settled, since its level (0/−1) turns on whether one of its orbitals moves with a band edge, which is in doubt, so these numbers are only for information. The atoms then move, by 1.2 amu^½ Å in mass-weighted distance, and give 0.18 eV to phonons, so the emission peaks at 1.72 eV. Of that relaxation, 0.06 eV is the correction for the cell's size, mostly for the ions' polarisation beyond it. The motion and its forces are only those within the cell. By the forces that set off that motion, the phonons' mean energy is 46 meV, and so the Huang–Rhys factor is 3.8. That makes the band 0.21 eV wide at half its height in the cold, and 0.25 eV at 300 K. The two states' parabolas cross 4.2 eV up, which is the classical barrier to capture without light. Any error in HSE06's gap passes into these energies."], "on_the_method": {"known_error": "This sort of defect wasn't checked systematically, but donors' levels deeper than 0.1 eV were 0.4 eV from measured ones on average, and anion vacancies' 0.6 eV; formation energies were 0.5 eV off for Schottky and Frenkel pairs, nearly all in halides, and a like calculation of neutral oxygen vacancies was 0.8 eV off."}}, "run_times": {"this_property": ["Our DFT code, r²SCAN single point, 2 runs (5 atoms): 5 s (169 k-points) and 7 s (722 k-points) on 4 vCPUs (AMD EPYC).", "Our DFT code, r²SCAN single point with band energies, 4 runs (5 atoms): from 5 s (169 k-points, bands at 15 k-points) to 6 s (169 k-points, bands at 42 k-points) on 4 vCPUs (AMD EPYC), summing to 22 s.", "Our DFT code, HSE06 single point with band energies (5 atoms, 169 k-points, bands at 4 k-points): 29 s on 16 vCPUs (AMD EPYC).", "Our DFT code, r²SCAN DFPT Γ-point phonons, permittivity and Born charges with their ground state (5 atoms, 338 k-points, further k-points of its own for the field's response): 12 s on 16 vCPUs (AMD EPYC).", "pydefect, finite-size charge corrections, 29 runs: 2 to 4 s each on 4 vCPUs (AMD EPYC), summing to 72 s.", "Its runs, timed or not, include those on the perfect crystal, and any on an element, but not those behind its hull of competing phases."]}}